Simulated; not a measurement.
{"formula": "MgF2", "space_group": "Pbcn", "property": "vacancy", "of": {"defect": "Mg vacancy", "charge": 0}, "method": {"name": "r²SCAN supercell, relaxed in a fixed cell", "program": "dft", "known_error": "In 25 pure metals the vacancy's energy was 0.3 eV from the measured one on average and up to 1.1 eV off, and five vacancies other than O's in compounds with a gap were 0.2 to 1.1 eV too low; no alloy or metallic compound was checked, and of magnetic compounds only two oxides, whose O vacancies were 0.3 and 0.9 eV too high."}, "notes": ["Those differ slightly, which adds to the error of any difference between the runs, and can by itself fail a check.", "It is in a supercell of 96 atoms that repeats every 10.7 Å.", "In the compound the chemical potential of Mg is at most its element's, and wherever it is lower, the vacancy costs less by as much.", "Only the neutral defect was calculated, though in a crystal with a gap a charged one may cost less.", "The remaining notes are on the crystal's structure and ground state.", "The gap of a halide in r²SCAN is typically 25 to 35% too narrow, by our tests."], "caution": "Some of these results are doubtful; see the notes after them.", "values": {"formation_energy_with_its_atom_put_in_its_element_eV": 14.24, "the_same_with_no_atom_moved_eV": 14.51, "element_as": "hcp Mg (space group P6_3/mmc)", "change_of_net_moment_muB": 2.0}, "structure": {"cell": {"a": 4.582, "b": 5.554, "c": 5.045}, "sites": [["Mg", "4c", 0, 0.1565, 0.25], ["F", "8d", 0.2297, 0.1151, 0.5822]], "relaxed_in": "r²SCAN", "starting_structure": "a calculated one from the Materials Cloud three-dimensional crystals database, as copied in the data set Massive Atomic Diversity"}, "ground_state": {"method": "r²SCAN", "program": "dft", "energy_above_hull_meV_per_atom": 7, "magnetic_order": "none"}, "notes_on_the_results": {"notes": ["Relaxing moves the nearest atoms: 6 F by between 0.11 Å inwards and 0.23 Å outwards. The only distance that shortens by 0.4 Å or more, to under 3.6 Å, is F–F, from 2.70 to 2.03 Å.", "The crystal's gap in r²SCAN is 8.27 eV, and the vacancy leaves 3.0 electrons in it, about 0.4 eV above the valence band, and 1.0 empty states in it, about 0.5 eV above the valence band, and 1.0 empty states in it, about 1.1 eV above the valence band. Further filled levels lie up to about 0.2 eV above the valence band.", "Many real oxides, nitrides and halides trap a hole on one or two anions beside a cation's vacancy, and a functional without exact exchange tends to spread it. So such a vacancy's empty levels may lie much deeper in the gap, and nothing here shows that it is a shallow acceptor.", "A learned potential (PET-OMat) gave DFT its first guess, and found no other low minimum by pushing the atoms around this vacancy. From the undistorted crystal, DFT reached the same energy. Four further starting structures for DFT had a new bond between two of the vacancy's anions. Those gave no clearly lower form.", "The remaining notes are on the crystal's structure and ground state.", "The crystal lies 7 meV per atom above another structure of this formula, one from the Materials Project in space group P4_2/mnm."]}, "run_times": {"this_property": ["The learned potential PET-OMat, relaxations of a supercell with a vacancy (95 atoms, 1 defect position): 44 s on 16 vCPUs (Intel Xeon).", "r²SCAN relaxation in a fixed cell, 13 runs (9 k-points): from 28 s (96 atoms, 4 steps) to 4.2 min (95 atoms, spin-polarised, 10 steps) on 16 vCPUs (AMD EPYC), summing to 29 min.", "r²SCAN single point, 15 runs (95 atoms, spin-polarised): from 49 s (9 k-points) to 1.7 min (16 k-points) on 16 vCPUs (AMD EPYC), summing to 18 min.", "r²SCAN single point, 2 runs (12 atoms): 7 s (72 k-points) and 9 s (128 k-points) on 4 vCPUs (AMD EPYC).", "r²SCAN single point, 12 runs (95 atoms, 9 k-points, spin-polarised): 5.2 to 24 min each on 16 vCPUs (AMD EPYC), summing to 2.6 h.", "Together these used 55 vCPU-hours.", "Its runs, timed or not, include those on the perfect crystal, but not any shared ones behind its element's energy."]}}